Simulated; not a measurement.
{"formula": "Tl4AgPu3S8", "space_group": "R-3m", "property": "relaxed structure and formation energy", "method": {"name": "r²SCAN+rVV10", "program": "dft", "known_error": "On compounds of Pa to Cm in our tests, with or without rVV10, it missed over 50 measured formation enthalpies by 0.07 to 0.08 eV per atom and 147 volumes by 2.2% on average."}, "notes": ["A learned potential took the relaxation's first steps, and DFT finished it. No distortion of lower symmetry was looked for, except any that an order of spins or orbitals brings, so the crystal may be unstable against one.", "The values with spin–orbit coupling rest on a further run, with no atom moved and the spins started along c. All the others leave it out. With Pa to Cm we haven't tested the coupling's effect on the formation energy against measurement, and it can differ much between functionals and between programs.", "The hull is built from a list of measured and predicted phases of these elements, in the same method. Most of those were relaxed by a learned potential and then loosely by DFT, which in a few left the potential's cell as it was.", "In our tests the cohesive energies of 22 transition metals missed by 0.4 eV per atom on average, and a compound carries its elements' errors in proportion.", "In our tests the cohesive energies of Th to Cm missed by up to 1 eV per atom.", "Without spin–orbit coupling, which lowers free atoms of Tl, Pb, Bi and Po, the cohesive energy is too high.", "The density takes Pu's mass number as 244.", "The states at the Fermi level are averaged over about 0.1 eV.", "A label such as Tl1 counts that element's sites, in the structure's order.", "Our list of phases has no other structure of this formula, so none was compared.", "A partly filled 5f shell has several states in r²SCAN, and a calculation can end in one that is up to 0.1 eV per atom above the lowest, with another gap and another ranking of the magnetic orders.", "The moments on plutonium are the spins alone, without the orbital moment, which opposes the spin and is usually as large or larger. The real moments on plutonium, and their order, may be quite different, or they may vanish. With five 5f electrons plutonium's real moment is about 1 μB at most, and with six it is zero, so a larger spin here doesn't mean a larger real moment.", "Plutonium has no stable isotope, so this crystal is radioactive.", "r²SCAN puts the filled 5f levels of plutonium too high and the empty ones too low, which can close a gap, and then makes its magnetic order unreliable.", "r²SCAN+rVV10 can give a metal moments that are too large, or that the real one lacks, and can choose the wrong order."], "caution": "Some of these results are doubtful; see the notes after them.", "structure": {"cell": {"a": 8.002, "c": 22.145}, "sites": [["Tl", "3a", 0, 0, 0], ["Tl", "9e", 0.5, 0, 0], ["Ag", "3b", 0, 0, 0.5], ["Pu", "9d", 0.5, 0, 0.5], ["S", "6c", 0, 0, 0.2348], ["S", "18h", 0.1627, 0.8373, 0.1]], "relaxed_in": "r²SCAN+rVV10", "before_relaxation": {"source": "a calculated one from the Alexandria database", "space_group": "R-3m", "cell": {"a": 8.04, "c": 22.333}, "sites": [["Tl", "3a", 0, 0, 0], ["Tl", "9e", 0.5, 0, 0], ["Ag", "3b", 0, 0, 0.5], ["Pu", "9d", 0.5, 0, 0.5], ["S", "6c", 0, 0, 0.2321], ["S", "18h", 0.1601, 0.8399, 0.1011]]}}, "values": {"formation_energy_eV_per_atom": -1.189, "energy_above_hull_meV_per_atom": 41, "cohesive_energy_eV_per_atom": 4.21, "band_gap_eV": 0.0, "states_at_fermi_level_per_eV_per_atom": 0.56, "unenhanced_sommerfeld_coefficient_mJ_per_K2_per_mol_of_atoms": 1.32, "density_g_per_cm3": 7.77, "volume_Å3_per_atom": 25.58, "magnetic_order": "ferromagnetic", "kind_of_order_is_decided_in_this_method": false, "net_moment_μB_per_formula_unit": 13.0, "formation_energy_with_spin_orbit_eV_per_atom": -1.158, "band_gap_with_spin_orbit_eV": 0.0, "states_at_fermi_level_with_spin_orbit_per_eV_per_atom": 0.71, "dimensions_of_bonding": 3, "is_polar": false, "nearest_neighbours_Å": {"Pu–S": 2.72, "Ag–S": 2.79, "Tl–S": 3.16}, "neighbours": {"Tl1": "6 S at 3.16 Å [TlS₆ octahedron, angles 76 to 104°]", "Tl2": "6 S (2 at 3.18 and 4 at 3.22 Å) [TlS₆ octahedron, angles 77 to 103°]", "Ag": "6 S at 2.79 Å [AgS₆ octahedron, angles 85 to 95°]", "Pu": "6 S (4 at 2.72 and 2 at 2.76 Å) [PuS₆ octahedron, angles 86 to 94°]", "S1": "3 Pu at 2.76 Å and 3 Tl at 3.18 Å", "S2": "2 Pu at 2.72 Å, 1 Ag at 2.79 Å and 3 Tl (1 at 3.16 and 2 at 3.22 Å)"}, "lowest_mixture_of_other_formulas": [{"formula": "Tl4PuS4", "space_group": "C2/m", "share_of_atoms": 0.438, "formation_energy_eV_per_atom": -0.936, "structure_is_from": "Alexandria"}, {"formula": "TlAgPuS3", "space_group": "Cmcm", "share_of_atoms": 0.333, "formation_energy_eV_per_atom": -1.097, "structure_is_from": "OQMD"}, {"formula": "Pu3S5", "space_group": "Pnma", "share_of_atoms": 0.222, "formation_energy_eV_per_atom": -2.043, "structure_is_by_analogy": true}, {"formula": "Ag", "share_of_atoms": 0.007}], "energy_above_that_mixture_meV_per_atom": 41}, "notes_on_the_results": {"notes": ["Through its 6 S, Tl1 shares edges with 6 Tl and 6 Pu, and corners with 6 Ag. Through its 6 S, Tl2 shares edges with 6 Tl, 2 Ag and 4 Pu, and corners with 6 Pu. Through its 6 S, Ag shares edges with 6 Tl and 6 Pu, and corners with 6 Tl. Through its 6 S, Pu shares edges with 6 Tl, 2 Ag and 4 Pu, and corners with 6 Tl.", "The formation energy is relative to hcp Tl, fcc Ag, distorted δ-Pu (not its usual form, antiferromagnetic in r²SCAN+rVV10, unlike the real metal) and orthorhombic S₈.", "The magnetic order is undecided, since the lowest states are too close to rank with confidence.", "Spin–orbit coupling's change in the states at the Fermi level is so large that it may come from a sharp peak in the density of states, and is then unreliable."]}, "run_times": {"relaxation_and_ground_state": ["The learned potential PET-OMat, first guess at the structure, which DFT may not use (16 atoms): 6 s on 4 vCPUs (AMD EPYC).", "r²SCAN+rVV10 single point (16 atoms, 25 k-points, spin-polarised): 5.0 min on 4 vCPUs (Intel Xeon).", "r²SCAN+rVV10 single point, 7 runs (spin-polarised, light settings): from 84 s (32 atoms, 64 k-points) to 5.1 min (16 atoms, 5×5×5 k-mesh) on 16 vCPUs, summing to 21 min.", "r²SCAN+rVV10 single point (64 atoms, 49 k-points, spin-polarised, light settings): 31 min on 32 vCPUs (Intel Xeon).", "r²SCAN+rVV10 relaxation, 7 runs (spin-polarised): from 2.5 min (32 atoms, 50 k-points, 6 steps) to 3.9 h (32 atoms, 392 k-points, 2 steps) on 16 vCPUs, summing to 4.7 h.", "r²SCAN+rVV10 relaxation (64 atoms, 196 k-points, spin-polarised, 4 steps): 1.7 h on 32 vCPUs (Intel Xeon).", "r²SCAN+rVV10 single point, with its SCF unconverged (64 atoms, 49 k-points, spin-polarised, light settings): 13 min on 16 vCPUs (Intel Xeon).", "r²SCAN+rVV10 relaxation, with its SCF unconverged, 2 runs (spin-polarised): 1.9 h (32 atoms, 392 k-points) and 3.7 h (64 atoms, 196 k-points) on 16 vCPUs.", "r²SCAN+rVV10 relaxation, out of memory (32 atoms, 392 k-points, spin-polarised): 13 s on 32 vCPUs (Intel Xeon).", "r²SCAN+rVV10 single point with band energies, 2 runs (16 atoms, 784 k-points, spin-polarised): 9.3 min (bands at 65 k-points) and 12 min (bands at 8 k-points) on 32 vCPUs (Intel Xeon).", "r²SCAN+rVV10 single point with density of states (16 atoms, 4×4×4 k-mesh, 8×8×8 k-mesh for the density of states, spin-polarised): 3.1 min on 16 vCPUs (Intel Xeon).", "r²SCAN+rVV10+SOC single point with density of states (16 atoms, 4×4×4 k-mesh, 8×8×8 k-mesh for the density of states): 6.6 min on 16 vCPUs (AMD EPYC).", "Together these used 261 vCPU-hours."]}}